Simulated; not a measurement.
{"material": "amorphous Y₀.₆Ca₀.₄O₁.₃ on GaN", "family": "amorphous insulators on GaN and silicon carbide", "design": {"channel": "GaN", "host": "Y", "guest": "Ca", "share": 0.4, "nitrogen": 0}, "what": "one cell of amorphous Y₀.₆Ca₀.₄O₁.₃", "formula": "Ca17Y26O56", "method": "Quenched from the melt with the learned potential PET-MAD, which also gave the vibrations, and relaxed with its cell in r²SCAN (our DFT code). The gap with vibrations is from one snapshot, so its difference from the gap at rest is noisy. A gap is at Γ. It passes over one filled level for every 20 anions, and up to as many empty ones that are spread over fewer than ten atoms. The optical permittivity is from r²SCAN in VASP.", "check_against_measurements": {"summary": "Barriers for holes were compared with 18 photoemission values from three groups, mostly of simple oxides on GaN. A change of insulator within one group's values was 0.63 eV off, against 1.03 eV for predicting no change, but among the metal oxides alone it was hardly better than predicting no change. Barriers for electrons failed the same check (1.6 eV off, no better than no change), and oxynitrides, the interface's own dipole and the other properties are unchecked.", "properties": {"barrier for holes": {"bar": "missed, with an error in a change of 0.63 eV, where 0.5 was allowed and predicting no change gives 1.03", "least_change_taken_as_resolved": "0.65 eV"}}, "failed": {"barrier for electrons": "an error in a change of 1.63 eV, against a bar of 0.50 and 1.60 for predicting no change"}}, "known_limit": "Against 12 measured cases on GaN and SiC, ten of this method's conduction edges were within about 0.8 eV, as often high as low. MgO's was about 3 eV too low, and that of an oxide of Al and Ti 1.5 eV too high. So a change in the barrier for electrons between insulators was no better than predicting none.", "caveats": ["By our own rule, a cell is partly crystallised if its cations' strongest Bragg peak is over half a perfect crystal's. Glassy ones have 0.15 to 0.4 of it, and some lie between.", "The hybrid's gaps of these glasses can miss those of real films by about 2 eV either way. Silica's is 9.9 eV against a measured 8.9 (Afanas'ev and Stesmans, 2000), and MgO's barriers on GaN are 2.3 eV for holes and 0.1 for electrons, against a measured 1.2 and 2.8 (Supardan and colleagues, 2019)."], "quench_ps": 13.8, "partly_crystallised": true, "density_g_cm3": 4.088, "optical_permittivity_zz": 3.521, "gap_ev": {"r2scan": 3.505, "hse06": 4.458, "dielectric_dependent_pbe0": 5.477, "dielectric_dependent_pbe0_with_vibrations": 5.406}, "cations": {"Ca": {"anions_around": 5.471, "median_bond_angstrom": 2.342}, "Y": {"anions_around": 5.808, "median_bond_angstrom": 2.265}}, "largest_force_left_ev_angstrom": 0.036, "structure_from_learned_potential": {"lattice_angstrom": [[11.739, 0.0, 0.0], [0.0, 11.739, 0.0], [0.0, 0.0, 11.739]], "sites_fractional": [["O", 0.2659, 0.8964, 0.8185], ["Ca", 0.3094, 0.4877, 0.9163], ["Ca", 0.6728, 0.3881, 0.4814], ["O", 0.5093, 0.2098, 0.6049], ["O", 0.2332, 0.6158, 0.6335], ["Y", 0.8681, 0.6355, 0.5226], ["O", 0.1141, 0.4189, 0.196], ["Ca", 0.8511, 0.9246, 0.61], ["Y", 0.3848, 0.5591, 0.5077], ["O", 0.1232, 0.1067, 0.8096], ["Y", 0.6483, 0.0885, 0.4926], ["O", 0.3403, 0.1164, 0.097], ["O", 0.9402, 0.5789, 0.7177], ["O", 0.2546, 0.5833, 0.3765], ["O", 0.0263, 0.0475, 0.5329], ["Y", 0.0335, 0.4915, 0.0475], ["O", 0.578, 0.2319, 0.1205], ["O", 0.4131, 0.1191, 0.8459], ["Y", 0.4165, 0.2775, 0.4576], ["O", 0.2846, 0.3783, 0.5601], ["O", 0.3662, 0.3875, 0.0743], ["Ca", 0.1704, 0.419, 0.3973], ["O", 0.1148, 0.7944, 0.2914], ["O", 0.6006, 0.9622, 0.1704], ["Y", 0.5622, 0.5219, 0.783], ["O", 0.4977, 0.4385, 0.4072], ["O", 0.1328, 0.9256, 0.0267], ["O", 0.7274, 0.7196, 0.4112], ["Y", 0.1029, 0.4871, 0.6732], ["Y", 0.5356, 0.9842, 0.7887], ["Ca", 0.5169, 0.8079, 0.0744], ["Y", 0.237, 0.2775, 0.146], ["O", 0.6817, 0.05, 0.6883], ["O", 0.0425, 0.2768, 0.4228], ["O", 0.4093, 0.7398, 0.4735], ["O", 0.896, 0.3945, 0.9595], ["O", 0.8726, 0.8036, 0.9715], ["Ca", 0.4794, 0.2616, 0.9611], ["O", 0.1306, 0.6493, 0.0422], ["O", 0.8547, 0.0769, 0.0008], ["O", 0.8722, 0.2616, 0.1928], ["Y", 0.6522, 0.2394, 0.7146], ["Ca", 0.9386, 0.4007, 0.3006], ["O", 0.1346, 0.4353, 0.8661], ["Y", 0.7483, 0.9292, 0.0456], ["Y", 0.8316, 0.4399, 0.7911], ["Ca", 0.3398, 0.2387, 0.7052], ["O", 0.7685, 0.7567, 0.6472], ["Y", 0.9425, 0.217, 0.5581], ["Y", 0.2388, 0.7751, 0.9614], ["O", 0.109, 0.1879, 0.0405], ["Ca", 0.2266, 0.9411, 0.2022], ["O", 0.9795, 0.8818, 0.7455], ["O", 0.6815, 0.7456, 0.1539], ["Y", 0.2497, 0.059, 0.9385], ["Y", 0.3483, 0.7489, 0.7025], ["O", 0.6766, 0.307, 0.8833], ["O", 0.9691, 0.3307, 0.7018], ["O", 0.5653, 0.9364, 0.427], ["O", 0.7617, 0.2325, 0.5518], ["Y", 0.9662, 0.1166, 0.1462], ["Ca", 0.0385, 0.2665, 0.876], ["O", 0.437, 0.3872, 0.8147], ["Y", 0.4873, 0.0953, 0.222], ["O", 0.0423, 0.5439, 0.4991], ["Ca", 0.9862, 0.7673, 0.1315], ["O", 0.2846, 0.2674, 0.3255], ["Y", 0.9756, 0.9274, 0.3718], ["Ca", 0.9874, 0.9704, 0.9074], ["Y", 0.3828, 0.9247, 0.487], ["Ca", 0.5137, 0.3909, 0.2082], ["Ca", 0.5944, 0.7622, 0.552], ["Ca", 0.7577, 0.6141, 0.0366], ["O", 0.873, 0.9221, 0.2085], ["O", 0.3332, 0.7956, 0.1172], ["O", 0.3331, 0.026, 0.3375], ["Y", 0.7452, 0.3051, 0.0624], ["Ca", 0.7334, 0.5924, 0.2728], ["O", 0.0834, 0.0521, 0.2805], ["O", 0.2754, 0.0944, 0.5726], ["Y", 0.8644, 0.73, 0.7964], ["O", 0.6062, 0.8927, 0.9282], ["O", 0.8095, 0.488, 0.4116], ["O", 0.2267, 0.8486, 0.5709], ["O", 0.6713, 0.4651, 0.1337], ["Ca", 0.2347, 0.6555, 0.2105], ["Y", 0.1795, 0.1331, 0.4162], ["O", 0.5587, 0.1976, 0.3654], ["O", 0.371, 0.6663, 0.8766], ["O", 0.4949, 0.6219, 0.6529], ["Y", 0.146, 0.707, 0.4741], ["O", 0.731, 0.5898, 0.8534], ["O", 0.9714, 0.7873, 0.4944], ["Y", 0.144, 0.9762, 0.6716], ["Y", 0.7004, 0.8728, 0.3101], ["O", 0.6801, 0.4257, 0.6723], ["O", 0.9089, 0.584, 0.1548], ["O", 0.8005, 0.9902, 0.4328], ["O", 0.4728, 0.8824, 0.6564]]}, "structure_after_r2scan": {"lattice_angstrom": [[11.474, 0.167, 0.721], [0.167, 11.416, -0.032], [0.721, -0.032, 12.109]], "sites_fractional": [["O", 0.2225, 0.8841, 0.8219], ["Ca", 0.3019, 0.4807, 0.9121], ["Ca", 0.6498, 0.4189, 0.5156], ["O", 0.5028, 0.2327, 0.6014], ["O", 0.2229, 0.6261, 0.6303], ["Y", 0.8665, 0.6403, 0.5295], ["O", 0.1181, 0.4292, 0.204], ["Ca", 0.8475, 0.9374, 0.6071], ["Y", 0.3815, 0.5576, 0.5065], ["O", 0.1672, 0.1306, 0.7977], ["Y", 0.6451, 0.0998, 0.496], ["O", 0.3461, 0.1133, 0.0889], ["O", 0.9204, 0.5904, 0.7241], ["O", 0.2713, 0.5851, 0.3678], ["O", 0.0184, 0.0666, 0.5358], ["Y", 0.0367, 0.4703, 0.0489], ["O", 0.5673, 0.2401, 0.1283], ["O", 0.438, 0.1124, 0.844], ["Y", 0.4052, 0.2707, 0.4628], ["O", 0.263, 0.3884, 0.564], ["O", 0.3588, 0.3992, 0.0733], ["Ca", 0.1662, 0.4262, 0.4004], ["O", 0.1106, 0.7802, 0.282], ["O", 0.6051, 0.9619, 0.1643], ["Y", 0.549, 0.5483, 0.778], ["O", 0.4993, 0.4314, 0.4038], ["O", 0.1447, 0.9307, 0.04], ["O", 0.7476, 0.7313, 0.4063], ["Y", 0.0984, 0.4901, 0.6764], ["Y", 0.559, 0.9626, 0.7881], ["Ca", 0.5393, 0.7987, 0.0811], ["Y", 0.238, 0.277, 0.1515], ["O", 0.6789, 0.0583, 0.6812], ["O", 0.0391, 0.2819, 0.4123], ["O", 0.3999, 0.7464, 0.4939], ["O", 0.8847, 0.4143, 0.9676], ["O", 0.8916, 0.7803, 0.9734], ["Ca", 0.4861, 0.2576, 0.9707], ["O", 0.1444, 0.6294, 0.0329], ["O", 0.8919, 0.0609, 0.9911], ["O", 0.8833, 0.2582, 0.174], ["Y", 0.622, 0.2506, 0.7292], ["Ca", 0.9315, 0.389, 0.2976], ["O", 0.1355, 0.4259, 0.8559], ["Y", 0.7679, 0.925, 0.0443], ["Y", 0.8179, 0.4409, 0.8051], ["Ca", 0.3262, 0.2377, 0.7123], ["O", 0.7455, 0.7705, 0.6538], ["Y", 0.9272, 0.2416, 0.5573], ["Y", 0.2546, 0.7656, 0.9643], ["O", 0.1238, 0.2066, 0.0303], ["Ca", 0.2356, 0.9219, 0.1995], ["O", 0.9582, 0.9084, 0.7437], ["O", 0.6957, 0.7424, 0.1632], ["Y", 0.255, 0.0667, 0.939], ["Y", 0.3222, 0.7654, 0.6919], ["O", 0.6878, 0.288, 0.893], ["O", 0.9656, 0.3301, 0.7072], ["O", 0.5701, 0.9315, 0.4397], ["O", 0.7469, 0.2467, 0.5471], ["Y", 0.9838, 0.1003, 0.1331], ["Ca", 0.0302, 0.2581, 0.8713], ["O", 0.4536, 0.3797, 0.8154], ["Y", 0.4775, 0.0973, 0.2214], ["O", 0.0453, 0.5539, 0.5074], ["Ca", 0.9849, 0.749, 0.138], ["O", 0.2969, 0.2643, 0.3181], ["Y", 0.973, 0.9228, 0.3618], ["Ca", 0.0191, 0.9189, 0.9046], ["Y", 0.3831, 0.9401, 0.4859], ["Ca", 0.4953, 0.4053, 0.2156], ["Ca", 0.5924, 0.7654, 0.5463], ["Ca", 0.7705, 0.5983, 0.0419], ["O", 0.8826, 0.9225, 0.2006], ["O", 0.3484, 0.7698, 0.1057], ["O", 0.3269, 0.0034, 0.3309], ["Y", 0.7449, 0.3026, 0.0684], ["Ca", 0.7335, 0.5869, 0.2849], ["O", 0.088, 0.0536, 0.2732], ["O", 0.2798, 0.1142, 0.5515], ["Y", 0.821, 0.744, 0.8053], ["O", 0.6517, 0.8706, 0.9181], ["O", 0.8095, 0.4909, 0.4257], ["O", 0.2134, 0.8689, 0.5723], ["O", 0.6693, 0.4655, 0.1483], ["Ca", 0.2305, 0.6195, 0.2006], ["Y", 0.1727, 0.1307, 0.4074], ["O", 0.541, 0.1655, 0.3689], ["O", 0.3765, 0.6582, 0.8452], ["O", 0.5249, 0.5862, 0.6113], ["Y", 0.1519, 0.7165, 0.4738], ["O", 0.7016, 0.5978, 0.8721], ["O", 0.9725, 0.7984, 0.4981], ["Y", 0.1232, 0.0027, 0.6688], ["Y", 0.7044, 0.8798, 0.307], ["O", 0.6856, 0.4276, 0.6946], ["O", 0.9103, 0.5686, 0.163], ["O", 0.8019, 0.9959, 0.4262], ["O", 0.4665, 0.8862, 0.6674]]}, "run_times": ["r²SCAN and HSE06 on the channel's crystal in our DFT code (4 atoms): 11 s on 16 vCPUs (Intel Xeon).", "melt, quench and vibrations of the glass with PET-MAD, 6 runs (99 atoms): 1,922 to 2,424 s each on 4 vCPUs (AMD EPYC).", "r²SCAN relaxation of the glass in our DFT code, 6 runs (99 atoms): 143 to 501 s each on 16 vCPUs (AMD EPYC).", "levels of the glass in our DFT code, once with HSE06 and twice with dielectric-dependent PBE0, 6 runs (99 atoms): 235 to 423 s each on 16 vCPUs (AMD EPYC, Intel Xeon).", "melt and quench of the insulator on the channel with PET-MAD, 10 runs (285 atoms): 767 to 13,696 s each on 16 vCPUs (AMD EPYC, Intel Xeon).", "r²SCAN relaxation of the stack in our DFT code, 10 runs (375 atoms): 377 to 1,070 s each on 16 vCPUs (AMD EPYC, Intel Xeon)."]}